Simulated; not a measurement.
{"material": "amorphous Sc₀.₇Ga₀.₃O₁.₅ on InGaAs₂", "family": "amorphous insulators on silicon, germanium and other cubic channels", "design": {"channel": "InGaAs2", "host": "Sc", "guest": "Ga", "share": 0.3, "nitrogen": 0}, "what": "one periodic stack of amorphous Sc₀.₇Ga₀.₃O₁.₅ and InGaAs₂(001), with two interfaces", "formula": "Ga42In24Sc42As40O102", "method": "A stack is periodic, with two abrupt interfaces on InGaAs₂(001), and has no native oxide, interlayer, hydrogen or fixed charge. Both of the channel's faces end in Ga and In. The insulator has just enough extra anions to take the electrons of the faces' cut bonds. The channel is an unstrained, ordered cell of eight atoms, and not a random alloy. The insulator was melted and quenched between the faces by the learned potential PET-MAD, with every mass set to 25 u, under restraints that keep the channel whole, its back bonds free of anions, the anions apart and the film unpolarised. Then r²SCAN relaxed it for up to about eight steps at one k-point, with the channel's inner planes held, and lined up the two sides by the potentials at their atoms. The insulator's edges are medians over 6 cells of the glass alone, which PET-MAD quenched and r²SCAN relaxed. They are from PBE0 with 1/ε∞ of exact exchange, in one snapshot of PET-MAD's zero-point and 300 K vibrations. The channel's edges are HSE06's at r²SCAN's lattice, with the valence edge raised as spin–orbit coupling raises r²SCAN's. The code is our DFT code, but for the channel's lattice and spin–orbit shift and the glass's ε∞, which are VASP's.", "check_against_measurements": {"summary": "This method failed its check, against internal photoemission from one group on 12 channels and photoemission from seven groups on silicon. Between channels, a change in the insulator's conduction edge over the channel's valence edge was 0.68 eV off (root mean square), where 0.5 was allowed and predicting no change gives 0.70. A change of insulator was 0.69 eV off for electrons, against 0.64, and 0.87 for holes, against 0.92. Without silica, both were about twice as far off as predicting no change. Against internal photoemission, the conduction edges of insulators other than silica lay 0.5 eV too low on silicon, on average, and 0.5 eV too high on germanium. Barriers for holes were 0.7 eV too high on average, and Al₂O₃'s and HfO₂'s on silicon 0.9 to 2.3 eV too high. Nine of the alloy channels weren't compared, SiGe among them. The channel's gap, which the barrier for electrons subtracts, is unchecked, as are the density, the permittivity and the bonds.", "properties": {}}, "caveats": ["The potential feels no long-range field, and it sets where the ions near the interface end up, and so the interface's dipole. Melting eight pairs again in r²SCAN moved their mean barriers by up to 0.7 eV, and the standard errors leave that out.", "A stack has a gap if r²SCAN gives it over 0.3 eV at its one k-point. The others are averaged in, and the mean is unsound if they are the majority.", "By our own rule, a cell is partly crystallised if its cations' strongest Bragg peak is over half a perfect crystal's. Glassy ones have 0.15 to 0.4 of it, and some lie between.", "The hybrid's gaps of these glasses can miss those of real films by about 2 eV either way. Silica's is 9.9 eV against a measured 8.9 (Afanas'ev and Stesmans, 2000)."], "this_stack": {"electron_barrier_ev": 2.576, "hole_barrier_ev": 2.609, "r2scan_gap_at_one_k_point_ev": 1.239}, "mean_of_all_stacks": {"electron_barrier_ev": 2.447, "hole_barrier_ev": 2.742, "percent_with_a_gap": 100.0}, "partly_crystallised": false, "strongest_bragg_peak_of_the_cations": 0.206, "mean_atom_of_the_channel_faces": {"bonds_to_insulator_anions": 2.125, "bonds_to_insulator_cations": 0.25, "bonds_along_the_face": 0.0, "share_with_under_four_bonds": 0.0}, "largest_force_left_ev_angstrom": 0.029, "quench_ps": 14.1, "structure_from_learned_potential": {"lattice_angstrom": [[11.782, 0.0, 0.0], [0.0, 11.782, 0.0], [0.0, 0.0, 32.24]], "sites_fractional": [["Ga", 0.026, 0.0423, 0.4561], ["In", 0.2304, 0.2758, 0.4758], ["Ga", 0.9952, 0.508, 0.4459], ["In", 0.2164, 0.7174, 0.4575], ["Ga", 0.4979, 0.0185, 0.4586], ["In", 0.779, 0.3001, 0.4636], ["Ga", 0.4659, 0.4839, 0.4589], ["In", 0.7684, 0.7762, 0.4679], ["As", 0.1209, 0.3738, 0.4117], ["As", 0.3723, 0.1409, 0.4171], ["As", 0.1102, 0.8769, 0.4149], ["As", 0.3764, 0.6239, 0.412], ["As", 0.6138, 0.3792, 0.4164], ["As", 0.8822, 0.142, 0.4145], ["As", 0.6151, 0.8763, 0.4153], ["As", 0.8744, 0.6433, 0.4099], ["Ga", 0.0023, 0.2516, 0.3657], ["In", 0.2548, 0.0041, 0.3691], ["Ga", 0.0009, 0.7559, 0.3654], ["In", 0.2489, 0.4976, 0.3643], ["Ga", 0.4986, 0.2444, 0.3688], ["In", 0.7514, 0.0016, 0.368], ["Ga", 0.5029, 0.7537, 0.3665], ["In", 0.7459, 0.5015, 0.3668], ["As", 0.1151, 0.125, 0.3197], ["As", 0.385, 0.375, 0.3197], ["As", 0.1151, 0.625, 0.3197], ["As", 0.385, 0.875, 0.3197], ["As", 0.6151, 0.125, 0.3197], ["As", 0.885, 0.375, 0.3197], ["As", 0.6151, 0.625, 0.3197], ["As", 0.885, 0.875, 0.3197], ["Ga", 0.0, 0.0, 0.2741], ["In", 0.25, 0.25, 0.2741], ["Ga", 0.0, 0.5, 0.2741], ["In", 0.25, 0.75, 0.2741], ["Ga", 0.5, 0.0, 0.2741], ["In", 0.75, 0.25, 0.2741], ["Ga", 0.5, 0.5, 0.2741], ["In", 0.75, 0.75, 0.2741], ["As", 0.1151, 0.375, 0.2284], ["As", 0.385, 0.125, 0.2284], ["As", 0.1151, 0.875, 0.2284], ["As", 0.385, 0.625, 0.2284], ["As", 0.6151, 0.375, 0.2284], ["As", 0.885, 0.125, 0.2284], ["As", 0.6151, 0.875, 0.2284], ["As", 0.885, 0.625, 0.2284], ["Ga", 0.0, 0.25, 0.1827], ["In", 0.25, 0.0, 0.1827], ["Ga", 0.0, 0.75, 0.1827], ["In", 0.25, 0.5, 0.1827], ["Ga", 0.5, 0.25, 0.1827], ["In", 0.75, 0.0, 0.1827], ["Ga", 0.5, 0.75, 0.1827], ["In", 0.75, 0.5, 0.1827], ["As", 0.1151, 0.125, 0.137], ["As", 0.385, 0.375, 0.137], ["As", 0.1151, 0.625, 0.137], ["As", 0.385, 0.875, 0.137], ["As", 0.6151, 0.125, 0.137], ["As", 0.885, 0.375, 0.137], ["As", 0.6151, 0.625, 0.137], ["As", 0.885, 0.875, 0.137], ["Ga", 0.0044, 0.9962, 0.0929], ["In", 0.2481, 0.2537, 0.09], ["Ga", 0.0039, 0.4982, 0.0886], ["In", 0.2577, 0.7404, 0.0889], ["Ga", 0.5001, 0.003, 0.0928], ["In", 0.7476, 0.2555, 0.0908], ["Ga", 0.503, 0.5044, 0.0897], ["In", 0.7489, 0.7461, 0.0903], ["As", 0.1261, 0.3812, 0.0382], ["As", 0.3924, 0.1295, 0.0464], ["As", 0.1105, 0.865, 0.0471], ["As", 0.403, 0.6304, 0.0395], ["As", 0.6274, 0.3923, 0.0425], ["As", 0.9061, 0.1382, 0.0498], ["As", 0.6152, 0.8827, 0.0464], ["As", 0.8836, 0.6249, 0.0412], ["Ga", 0.0512, 0.2102, 0.9997], ["In", 0.2604, 0.9861, 0.0085], ["Ga", 0.974, 0.7746, 0.9972], ["In", 0.2694, 0.5087, 0.9916], ["Ga", 0.4861, 0.2846, 0.0049], ["In", 0.7737, 0.0042, 0.0129], ["Ga", 0.4943, 0.7919, 0.9932], ["In", 0.7961, 0.4731, 0.9894], ["O", 0.0971, 0.408, 0.6328], ["O", 0.1361, 0.3704, 0.7303], ["Sc", 0.5929, 0.9971, 0.5447], ["Ga", 0.5465, 0.9582, 0.6693], ["Sc", 0.6503, 0.5302, 0.6315], ["Sc", 0.0434, 0.6016, 0.9121], ["O", 0.335, 0.451, 0.6563], ["O", 0.2411, 0.2946, 0.8135], ["O", 0.9778, 0.0294, 0.5126], ["O", 0.8753, 0.8764, 0.5784], ["Sc", 0.9279, 0.4717, 0.6319], ["Sc", 0.3009, 0.6043, 0.8634], ["O", 0.6211, 0.3366, 0.6283], ["Ga", 0.4754, 0.7545, 0.5112], ["O", 0.5444, 0.152, 0.5798], ["O", 0.5117, 0.162, 0.7875], ["Sc", 0.8518, 0.2046, 0.8305], ["O", 0.5358, 0.5733, 0.674], ["O", 0.2489, 0.4816, 0.5737], ["Sc", 0.595, 0.162, 0.8451], ["Sc", 0.7791, 0.7126, 0.5803], ["O", 0.8582, 0.7043, 0.5204], ["O", 0.4918, 0.0989, 0.6832], ["Sc", 0.9493, 0.3568, 0.5377], ["Ga", 0.788, 0.8369, 0.7215], ["Ga", 0.2362, 0.8062, 0.5579], ["O", 0.1503, 0.0978, 0.9805], ["O", 0.4043, 0.3271, 0.5891], ["Ga", 0.8766, 0.4689, 0.8191], ["O", 0.7872, 0.3265, 0.954], ["O", 0.1092, 0.7088, 0.5618], ["O", 0.7224, 0.5508, 0.5723], ["Sc", 0.9929, 0.713, 0.6618], ["O", 0.0903, 0.2891, 0.5202], ["Ga", 0.4082, 0.2877, 0.9227], ["O", 0.8125, 0.8628, 0.7775], ["Sc", 0.1382, 0.1626, 0.8034], ["O", 0.4313, 0.6723, 0.8309], ["O", 0.2749, 0.779, 0.7226], ["O", 0.9572, 0.6556, 0.7659], ["O", 0.5924, 0.991, 0.863], ["O", 0.2746, 0.2163, 0.9108], ["O", 0.083, 0.6079, 0.4805], ["Sc", 0.4422, 0.4646, 0.7037], ["Ga", 0.2202, 0.1248, 0.6852], ["O", 0.3373, 0.7915, 0.6006], ["O", 0.597, 0.3616, 0.5374], ["O", 0.5366, 0.2298, 0.9536], ["O", 0.3878, 0.3731, 0.4881], ["Sc", 0.3334, 0.6773, 0.7686], ["Ga", 0.2715, 0.7666, 0.9383], ["Sc", 0.134, 0.1161, 0.5373], ["O", 0.8807, 0.3573, 0.8576], ["O", 0.8716, 0.3263, 0.6006], ["O", 0.7303, 0.176, 0.8839], ["Sc", 0.1386, 0.8698, 0.8597], ["Ga", 0.4959, 0.4361, 0.8601], ["O", 0.2186, 0.9659, 0.6833], ["O", 0.7759, 0.1497, 0.6495], ["Sc", 0.782, 0.9991, 0.6249], ["O", 0.985, 0.1928, 0.7791], ["O", 0.9836, 0.8132, 0.8304], ["O", 0.3475, 0.8436, 0.983], ["O", 0.8098, 0.2589, 0.5242], ["O", 0.0427, 0.9225, 0.7401], ["O", 0.549, 0.1172, 0.5007], ["Sc", 0.9419, 0.361, 0.9156], ["Sc", 0.4579, 0.2521, 0.5315], ["O", 0.4003, 0.3252, 0.7406], ["Ga", 0.6912, 0.215, 0.9368], ["O", 0.9493, 0.5911, 0.846], ["O", 0.2133, 0.7882, 0.7995], ["O", 0.5081, 0.2859, 0.876], ["O", 0.5055, 0.6663, 0.7522], ["Sc", 0.2049, 0.9162, 0.7535], ["O", 0.6469, 0.8941, 0.7071], ["O", 0.8781, 0.8951, 0.9796], ["Sc", 0.4183, 0.1578, 0.7381], ["O", 0.666, 0.7089, 0.6316], ["O", 0.7555, 0.5542, 0.7962], ["Sc", 0.8587, 0.549, 0.7288], ["Ga", 0.0264, 0.9121, 0.5927], ["O", 0.5285, 0.5974, 0.4983], ["Sc", 0.7248, 0.9157, 0.8341], ["O", 0.1877, 0.6341, 0.9556], ["Sc", 0.12, 0.1113, 0.9165], ["O", 0.706, 0.2521, 0.8069], ["O", 0.5002, 0.5706, 0.5891], ["O", 0.3471, 0.4425, 0.8814], ["O", 0.7832, 0.8856, 0.8942], ["Ga", 0.1366, 0.5709, 0.5931], ["O", 0.0889, 0.8436, 0.6397], ["O", 0.3019, 0.2075, 0.6484], ["O", 0.226, 0.5549, 0.8058], ["O", 0.8422, 0.0368, 0.8255], ["O", 0.9124, 0.3089, 0.6873], ["Sc", 0.1697, 0.4897, 0.6816], ["O", 0.6078, 0.9398, 0.6159], ["O", 0.0256, 0.9761, 0.8984], ["Sc", 0.034, 0.9718, 0.6805], ["Sc", 0.9628, 0.9518, 0.7945], ["O", 0.3836, 0.6841, 0.9117], ["O", 0.1534, 0.9419, 0.5609], ["O", 0.0653, 0.1437, 0.6874], ["O", 0.1513, 0.6886, 0.8716], ["Sc", 0.5821, 0.3197, 0.7727], ["O", 0.9122, 0.416, 0.7662], ["O", 0.2882, 0.1985, 0.5388], ["O", 0.9587, 0.0308, 0.6251], ["Sc", 0.4794, 0.2208, 0.6302], ["O", 0.7515, 0.0706, 0.5677], ["Ga", 0.9928, 0.3028, 0.7362], ["O", 0.476, 0.9109, 0.5014], ["Sc", 0.6472, 0.9504, 0.9204], ["O", 0.9191, 0.5109, 0.9445], ["Sc", 0.2608, 0.4089, 0.7695], ["O", 0.9006, 0.4329, 0.4825], ["O", 0.5846, 0.5538, 0.8776], ["O", 0.5689, 0.8086, 0.9419], ["O", 0.618, 0.3522, 0.7158], ["O", 0.8883, 0.8628, 0.6793], ["O", 0.5842, 0.7798, 0.5525], ["O", 0.7468, 0.6842, 0.722], ["O", 0.3806, 0.3718, 0.9728], ["O", 0.4585, 0.8235, 0.668], ["O", 0.0967, 0.188, 0.5946], ["O", 0.9906, 0.752, 0.9399], ["Ga", 0.9974, 0.6379, 0.5273], ["Sc", 0.7382, 0.3093, 0.6746], ["Sc", 0.5888, 0.6141, 0.8032], ["Sc", 0.8442, 0.705, 0.8091], ["O", 0.0953, 0.44, 0.8994], ["Sc", 0.2229, 0.3001, 0.5961], ["O", 0.6699, 0.7495, 0.8342], ["O", 0.0023, 0.5133, 0.565], ["O", 0.9039, 0.6508, 0.6178], ["Sc", 0.5154, 0.7644, 0.6082], ["Ga", 0.9194, 0.8868, 0.9222], ["O", 0.086, 0.1998, 0.8626], ["Sc", 0.5328, 0.709, 0.885], ["Sc", 0.7086, 0.2524, 0.5743], ["Sc", 0.2019, 0.3315, 0.8724], ["O", 0.3141, 0.7448, 0.5129], ["O", 0.7302, 0.921, 0.5046], ["Sc", 0.27, 0.8095, 0.661], ["O", 0.0102, 0.2269, 0.9449], ["O", 0.6974, 0.0684, 0.9603], ["O", 0.2585, 0.1023, 0.7456], ["Sc", 0.0853, 0.6639, 0.8096], ["O", 0.9931, 0.5553, 0.6884], ["O", 0.1651, 0.6398, 0.646], ["O", 0.5157, 0.4517, 0.8037], ["O", 0.1337, 0.995, 0.8129], ["Ga", 0.5923, 0.5159, 0.5431], ["Sc", 0.9673, 0.2045, 0.6368], ["O", 0.7806, 0.4815, 0.6679], ["Ga", 0.3822, 0.4792, 0.6024], ["O", 0.3047, 0.5393, 0.7295], ["Sc", 0.5848, 0.718, 0.7003], ["Ga", 0.8452, 0.9836, 0.5335], ["O", 0.1592, 0.1044, 0.474], ["O", 0.2335, 0.8932, 0.9091]]}, "structure_after_r2scan": {"lattice_angstrom": [[11.782, 0.0, 0.0], [0.0, 11.782, 0.0], [0.0, 0.0, 32.24]], "sites_fractional": [["Ga", 0.0216, 0.0346, 0.4553], ["In", 0.2254, 0.2642, 0.4736], ["Ga", 0.9901, 0.5002, 0.4452], ["In", 0.2097, 0.7096, 0.4571], ["Ga", 0.494, 0.0096, 0.4569], ["In", 0.775, 0.2935, 0.4629], ["Ga", 0.4594, 0.4763, 0.4582], ["In", 0.765, 0.7655, 0.4676], ["As", 0.1176, 0.3689, 0.4108], ["As", 0.3709, 0.1368, 0.416], ["As", 0.106, 0.8704, 0.4144], ["As", 0.374, 0.6216, 0.412], ["As", 0.6096, 0.374, 0.4162], ["As", 0.8807, 0.1392, 0.4136], ["As", 0.6146, 0.8705, 0.4146], ["As", 0.872, 0.6386, 0.4092], ["Ga", 0.9998, 0.2491, 0.3652], ["In", 0.2509, 0.9999, 0.3695], ["Ga", 0.9981, 0.7519, 0.3649], ["In", 0.2462, 0.4951, 0.3645], ["Ga", 0.496, 0.2424, 0.3684], ["In", 0.7498, 0.9992, 0.3682], ["Ga", 0.5013, 0.7517, 0.3665], ["In", 0.7422, 0.4975, 0.3671], ["As", 0.1151, 0.125, 0.3197], ["As", 0.385, 0.375, 0.3197], ["As", 0.1151, 0.625, 0.3197], ["As", 0.385, 0.875, 0.3197], ["As", 0.6151, 0.125, 0.3197], ["As", 0.885, 0.375, 0.3197], ["As", 0.6151, 0.625, 0.3197], ["As", 0.885, 0.875, 0.3197], ["Ga", 0.0, 0.0, 0.2741], ["In", 0.25, 0.25, 0.2741], ["Ga", 0.0, 0.5, 0.2741], ["In", 0.25, 0.75, 0.2741], ["Ga", 0.5, 0.0, 0.2741], ["In", 0.75, 0.25, 0.2741], ["Ga", 0.5, 0.5, 0.2741], ["In", 0.75, 0.75, 0.2741], ["As", 0.1151, 0.375, 0.2284], ["As", 0.385, 0.125, 0.2284], ["As", 0.1151, 0.875, 0.2284], ["As", 0.385, 0.625, 0.2284], ["As", 0.6151, 0.375, 0.2284], ["As", 0.885, 0.125, 0.2284], ["As", 0.6151, 0.875, 0.2284], ["As", 0.885, 0.625, 0.2284], ["Ga", 0.0, 0.25, 0.1827], ["In", 0.25, 0.0, 0.1827], ["Ga", 0.0, 0.75, 0.1827], ["In", 0.25, 0.5, 0.1827], ["Ga", 0.5, 0.25, 0.1827], ["In", 0.75, 0.0, 0.1827], ["Ga", 0.5, 0.75, 0.1827], ["In", 0.75, 0.5, 0.1827], ["As", 0.1151, 0.125, 0.137], ["As", 0.385, 0.375, 0.137], ["As", 0.1151, 0.625, 0.137], ["As", 0.385, 0.875, 0.137], ["As", 0.6151, 0.125, 0.137], ["As", 0.885, 0.375, 0.137], ["As", 0.6151, 0.625, 0.137], ["As", 0.885, 0.875, 0.137], ["Ga", 0.0043, 0.9954, 0.0925], ["In", 0.2475, 0.2533, 0.0898], ["Ga", 0.0032, 0.4975, 0.0884], ["In", 0.2566, 0.7404, 0.0887], ["Ga", 0.5003, 0.0017, 0.0925], ["In", 0.7482, 0.2545, 0.0907], ["Ga", 0.5025, 0.5035, 0.0897], ["In", 0.7501, 0.7446, 0.0901], ["As", 0.1211, 0.376, 0.0372], ["As", 0.3894, 0.1259, 0.046], ["As", 0.1066, 0.861, 0.0462], ["As", 0.4003, 0.6269, 0.0386], ["As", 0.6246, 0.389, 0.042], ["As", 0.9034, 0.1349, 0.0492], ["As", 0.6112, 0.877, 0.0459], ["As", 0.882, 0.6201, 0.0406], ["Ga", 0.046, 0.2035, 0.998], ["In", 0.2569, 0.9824, 0.008], ["Ga", 0.9684, 0.7702, 0.9961], ["In", 0.2653, 0.5024, 0.9911], ["Ga", 0.4826, 0.2795, 0.005], ["In", 0.7701, 0.9988, 0.013], ["Ga", 0.4898, 0.7862, 0.9916], ["In", 0.7894, 0.469, 0.9884], ["O", 0.0917, 0.4036, 0.6314], ["O", 0.1269, 0.3577, 0.7301], ["Sc", 0.5848, 0.9828, 0.5435], ["Ga", 0.5376, 0.9467, 0.6691], ["Sc", 0.6427, 0.5167, 0.6297], ["Sc", 0.0398, 0.5935, 0.9133], ["O", 0.3287, 0.4407, 0.6572], ["O", 0.2312, 0.2853, 0.8133], ["O", 0.9696, 0.0209, 0.5108], ["O", 0.8665, 0.8648, 0.5773], ["Sc", 0.92, 0.4582, 0.6325], ["Sc", 0.2911, 0.6001, 0.8617], ["O", 0.6153, 0.3245, 0.6272], ["Ga", 0.4653, 0.7454, 0.5102], ["O", 0.5358, 0.1408, 0.579], ["O", 0.5016, 0.1522, 0.7868], ["Sc", 0.8398, 0.1936, 0.8306], ["O", 0.5246, 0.5636, 0.6698], ["O", 0.2437, 0.4706, 0.5739], ["Sc", 0.5836, 0.1529, 0.8448], ["Sc", 0.7755, 0.6997, 0.5806], ["O", 0.8524, 0.6921, 0.5199], ["O", 0.4839, 0.0888, 0.6825], ["Sc", 0.9449, 0.3431, 0.5371], ["Ga", 0.7781, 0.8252, 0.7205], ["Ga", 0.2264, 0.7938, 0.558], ["O", 0.1447, 0.0909, 0.9793], ["O", 0.3981, 0.3172, 0.5892], ["Ga", 0.8657, 0.4571, 0.8183], ["O", 0.7801, 0.3214, 0.9525], ["O", 0.1015, 0.6952, 0.5621], ["O", 0.7135, 0.5408, 0.5706], ["Sc", 0.9842, 0.7006, 0.6624], ["O", 0.0785, 0.2738, 0.5139], ["Ga", 0.4026, 0.2712, 0.9242], ["O", 0.8028, 0.851, 0.7762], ["Sc", 0.1283, 0.153, 0.8036], ["O", 0.4217, 0.6673, 0.8273], ["O", 0.2705, 0.7717, 0.7223], ["O", 0.9458, 0.6464, 0.7642], ["O", 0.5832, 0.9816, 0.8621], ["O", 0.2689, 0.205, 0.9103], ["O", 0.0767, 0.6007, 0.4792], ["Sc", 0.4346, 0.466, 0.7059], ["Ga", 0.211, 0.1131, 0.6848], ["O", 0.3278, 0.7802, 0.6004], ["O", 0.5896, 0.3504, 0.5362], ["O", 0.5321, 0.2175, 0.9543], ["O", 0.3825, 0.362, 0.4859], ["Sc", 0.3222, 0.6666, 0.7681], ["Ga", 0.2657, 0.7641, 0.9376], ["Sc", 0.1269, 0.1076, 0.5358], ["O", 0.8734, 0.3463, 0.8568], ["O", 0.8624, 0.3156, 0.5999], ["O", 0.7201, 0.1662, 0.8834], ["Sc", 0.1261, 0.86, 0.8588], ["Ga", 0.4836, 0.4267, 0.8604], ["O", 0.2082, 0.9545, 0.6821], ["O", 0.7698, 0.1388, 0.648], ["Sc", 0.7733, 0.9863, 0.6242], ["O", 0.9755, 0.1808, 0.7782], ["O", 0.9721, 0.803, 0.8291], ["O", 0.345, 0.8423, 0.9806], ["O", 0.8028, 0.2488, 0.5232], ["O", 0.0331, 0.9102, 0.7386], ["O", 0.5411, 0.1052, 0.5002], ["Sc", 0.9342, 0.354, 0.915], ["Sc", 0.4505, 0.2413, 0.5313], ["O", 0.393, 0.3184, 0.7398], ["Ga", 0.6871, 0.2065, 0.9369], ["O", 0.9388, 0.5799, 0.8439], ["O", 0.2009, 0.7774, 0.7984], ["O", 0.496, 0.2765, 0.8762], ["O", 0.494, 0.6336, 0.7481], ["Sc", 0.1955, 0.9063, 0.753], ["O", 0.6357, 0.8803, 0.7071], ["O", 0.8731, 0.8903, 0.9788], ["Sc", 0.4094, 0.1504, 0.7371], ["O", 0.6593, 0.6967, 0.63], ["O", 0.7453, 0.5429, 0.7947], ["Sc", 0.8478, 0.5371, 0.7285], ["Ga", 0.0176, 0.8985, 0.5918], ["O", 0.5208, 0.589, 0.4977], ["Sc", 0.7145, 0.9057, 0.8333], ["O", 0.1851, 0.6281, 0.9539], ["Sc", 0.1127, 0.0992, 0.9158], ["O", 0.695, 0.2413, 0.8067], ["O", 0.492, 0.5601, 0.5874], ["O", 0.3345, 0.4393, 0.8789], ["O", 0.7734, 0.8766, 0.893], ["Ga", 0.1282, 0.5559, 0.5939], ["O", 0.0786, 0.8311, 0.639], ["O", 0.2913, 0.1946, 0.6471], ["O", 0.2155, 0.5464, 0.8046], ["O", 0.8298, 0.0269, 0.8232], ["O", 0.9062, 0.2998, 0.6858], ["Sc", 0.1622, 0.4803, 0.6824], ["O", 0.6015, 0.9294, 0.6163], ["O", 0.0131, 0.9683, 0.8958], ["Sc", 0.0246, 0.9603, 0.6793], ["Sc", 0.9523, 0.942, 0.7931], ["O", 0.3746, 0.6851, 0.9081], ["O", 0.1436, 0.93, 0.5599], ["O", 0.0564, 0.1321, 0.6851], ["O", 0.1398, 0.6809, 0.8702], ["Sc", 0.5724, 0.3098, 0.7723], ["O", 0.9001, 0.4033, 0.7653], ["O", 0.2793, 0.1918, 0.5383], ["O", 0.9515, 0.0195, 0.623], ["Sc", 0.4729, 0.2101, 0.6296], ["O", 0.7427, 0.0589, 0.5667], ["Ga", 0.9831, 0.2917, 0.7358], ["O", 0.4685, 0.8991, 0.4975], ["Sc", 0.6401, 0.945, 0.92], ["O", 0.9117, 0.505, 0.9436], ["Sc", 0.2515, 0.3983, 0.7694], ["O", 0.8955, 0.4234, 0.4811], ["O", 0.5723, 0.5476, 0.8749], ["O", 0.5636, 0.8007, 0.9399], ["O", 0.6125, 0.3429, 0.7158], ["O", 0.8758, 0.8534, 0.6775], ["O", 0.5691, 0.7788, 0.5521], ["O", 0.7374, 0.6725, 0.7201], ["O", 0.3777, 0.3648, 0.9718], ["O", 0.4505, 0.8114, 0.667], ["O", 0.082, 0.1885, 0.5909], ["O", 0.9834, 0.7453, 0.9389], ["Ga", 0.9918, 0.6254, 0.5271], ["Sc", 0.7303, 0.2978, 0.6743], ["Sc", 0.5775, 0.6003, 0.8025], ["Sc", 0.834, 0.6941, 0.8086], ["O", 0.0873, 0.4317, 0.8989], ["Sc", 0.2169, 0.2902, 0.5969], ["O", 0.658, 0.7399, 0.8322], ["O", 0.9969, 0.4994, 0.5631], ["O", 0.8986, 0.6363, 0.6175], ["Sc", 0.5063, 0.7512, 0.6079], ["Ga", 0.9098, 0.879, 0.9213], ["O", 0.08, 0.1891, 0.8624], ["Sc", 0.5262, 0.7045, 0.8828], ["Sc", 0.702, 0.24, 0.5735], ["Sc", 0.1951, 0.3222, 0.8727], ["O", 0.3046, 0.7365, 0.5123], ["O", 0.7245, 0.9103, 0.5033], ["Sc", 0.2605, 0.7976, 0.6604], ["O", 0.0038, 0.219, 0.9434], ["O", 0.6966, 0.0603, 0.9594], ["O", 0.2503, 0.0929, 0.7442], ["Sc", 0.0737, 0.6534, 0.8085], ["O", 0.9843, 0.5429, 0.6883], ["O", 0.1571, 0.6301, 0.6465], ["O", 0.5048, 0.4395, 0.8039], ["O", 0.1228, 0.9839, 0.8113], ["Ga", 0.5831, 0.5044, 0.542], ["Sc", 0.9565, 0.1917, 0.6353], ["O", 0.7717, 0.4699, 0.667], ["Ga", 0.3757, 0.4691, 0.6036], ["O", 0.2883, 0.5304, 0.7288], ["Sc", 0.5761, 0.7044, 0.6987], ["Ga", 0.8381, 0.9741, 0.5328], ["O", 0.1578, 0.091, 0.4723], ["O", 0.2203, 0.8891, 0.9086]]}, "definitions": "The barrier for holes is the channel's valence edge less the insulator's, and that for electrons is the insulator's conduction edge less the channel's. By our own rule, the glass's valence edge passes over one filled level for every 20 anions, which in oxides usually puts it 0.2 to 0.7 eV under the highest, and with nitrogen can put it further. Its conduction edge passes over up to as many empty levels that are spread over fewer than ten atoms.", "run_times": ["r²SCAN and HSE06 on the channel's crystal in our DFT code (8 atoms): 279 s on 16 vCPUs (AMD EPYC).", "melt, quench and vibrations of the glass with PET-MAD, 6 runs (110 atoms): 2,546 to 2,725 s each on 4 vCPUs (Intel Xeon).", "r²SCAN relaxation of the glass in our DFT code, 6 runs (110 atoms): 106 to 721 s each on 16 vCPUs (AMD EPYC, Intel Xeon).", "levels of the glass in our DFT code, once with HSE06 and twice with dielectric-dependent PBE0, 6 runs (110 atoms): 258 to 551 s each on 16 vCPUs (AMD EPYC, Intel Xeon).", "melt and quench of the insulator on the channel with PET-MAD, 10 runs (250 atoms): 1,109 to 1,660 s each on 16 vCPUs (AMD EPYC).", "r²SCAN relaxation of the stack in our DFT code, 10 runs (250 atoms): 222 to 806 s each on 16 vCPUs (AMD EPYC, Intel Xeon)."]}